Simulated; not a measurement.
{"formula": "LaSc(AsO4)2", "space_group": "P-3m1", "property": "relaxed structure and formation energy", "method": {"name": "r²SCAN", "program": "dft", "known_error": "On oxides and halides in our tests, it missed measured formation enthalpies by 0.07 eV per atom and volumes by 1% on average. Its competing phases and elements may have used one too. Put on one zero, their energies agreed within 0.13 meV per atom in nine of ten, but about one magnetic run in fifty ended in another state."}, "notes": ["A learned potential took the relaxation's first steps, and DFT finished it. No distortion of lower symmetry was looked for, except any that an order of spins or orbitals brings, so the crystal may be unstable against one.", "The hull is built from a list of measured and predicted phases of these elements, in the same method. Most of those were relaxed by a learned potential and then loosely by DFT, which in a few left the potential's cell as it was.", "In our tests the cohesive energies of 22 transition metals missed by 0.4 eV per atom on average, and a compound carries its elements' errors in proportion.", "A label such as O1 counts that element's sites, in the structure's order.", "Our list of phases has no other structure of this formula, so none was compared.", "The gap in r²SCAN is typically 20 to 30% too narrow, by our tests."], "values": {"formation_energy_eV_per_atom": -2.455, "energy_above_hull_meV_per_atom": 85, "cohesive_energy_eV_per_atom": 5.49, "band_gap_eV": 4.37, "gap_is_direct": false, "least_direct_gap_eV": 4.39, "density_g_per_cm3": 4.36, "volume_Å3_per_atom": 14.65, "magnetic_order": "none", "dimensions_of_bonding": 3, "is_polar": false, "nearest_neighbours_Å": {"As–O": 1.67, "Sc–O": 2.07, "La–O": 2.57}, "neighbours": {"La": "12 O (6 at 2.57 and 6 at 3.13 Å)", "Sc": "6 O at 2.07 Å [ScO₆ octahedron, angles 79 to 101°]", "As": "4 O (1 at 1.67 and 3 at 1.68 Å) [AsO₄ tetrahedron]", "O1": "1 As at 1.67 Å and 3 La at 3.13 Å", "O2": "1 As at 1.68 Å, 1 Sc at 2.07 Å (As–O–Sc 156°) and 1 La at 2.57 Å"}, "shortest_distances_of_other_pairs_Å": {"La–Sc": 3.47, "La–As": 3.48}, "lowest_mixture_of_other_formulas": [{"formula": "LaAsO4", "space_group": "P2_1/c", "share_of_atoms": 0.5, "formation_energy_eV_per_atom": -2.608, "structure_is_from": "the Materials Project"}, {"formula": "ScAsO4", "space_group": "I4_1/amd", "share_of_atoms": 0.5, "formation_energy_eV_per_atom": -2.471, "structure_is_from": "the Materials Project"}], "energy_above_that_mixture_meV_per_atom": 85}, "structure": {"cell": {"a": 5.409, "c": 6.937}, "sites": [["La", "1a", 0, 0, 0], ["Sc", "1b", 0, 0, 0.5], ["As", "2d", "1/3", "2/3", 0.2207], ["O", "2d", "1/3", "2/3", 0.9804], ["O", "6i", 0.1632, 0.8368, 0.298]], "relaxed_in": "r²SCAN", "before_relaxation": {"source": "a calculated one from the Alexandria database", "space_group": "P-3m1", "cell": {"a": 5.483, "c": 6.986}, "sites": [["La", "1a", 0, 0, 0], ["Sc", "1b", 0, 0, 0.5], ["As", "2d", "1/3", "2/3", 0.2194], ["O", "2d", "1/3", "2/3", 0.9769], ["O", "6i", 0.1619, 0.8381, 0.297]]}}, "notes_on_the_results": {"notes": ["Through its 12 O, La shares faces with 2 Sc, and edges with 6 La and 6 As. Through its 6 O, Sc shares faces with 2 La, and corners with 6 As. Through its 4 O, As shares edges with 3 La, and corners with 3 Sc.", "The formation energy is relative to double hcp La, hcp Sc (ferromagnetic in r²SCAN, unlike the real metal; the moments lower that metal by about 40 meV per Sc atom), black As (not its usual form) and O₂ molecules.", "No moments survive from a start with parallel spins.", "The band gap is indirect, from Γ to A. The least direct gap lies at A."]}, "run_times": {"relaxation_and_ground_state": ["The learned potential PET-MAD, first guess at the structure, which DFT may not use (12 atoms): 17 s on 4 vCPUs (AMD EPYC).", "r²SCAN single point, 2 runs (12 atoms): 13 s (72 k-points, spin-polarised) and 14 s (288 k-points) on 4 vCPUs (AMD EPYC).", "r²SCAN relaxation (12 atoms, 72 k-points, 5 steps): 14 s on 4 vCPUs (AMD EPYC).", "r²SCAN single point with band energies, 2 runs (12 atoms, 72 k-points): 11 s (bands at 20 k-points) and 13 s (bands at 60 k-points) on 4 vCPUs (AMD EPYC).", "Together these used 5.5 vCPU-minutes."]}}